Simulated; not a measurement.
{"formula": "C11H9NO4", "space_group": "P2_1", "property": "orbital make-up of the electronic states", "method": {"name": "r²SCAN+rVV10, with Löwdin's projections of the states", "program": "our DFT code", "known_error": "In our tests on 61 crystals, our DFT code and VASP agreed within 0.05 eV on a centre and 1 point on a share nine times in ten, but another choice of orbitals often changes a share by 10 to 60% of itself, and typically moves a centre by 0.1 eV, or by 0.3 for an early metal's d and 0.7 for a metal's p."}, "notes": ["Our DFT code projects the states on free atoms' orbitals, made orthogonal by Löwdin's method, and our own script averages over energy, so counts and shares are approximate.", "A shell's centre is the mean energy of the middle 80% of its filled states, over all its element's atoms, and its marks are the means around their 10% and 90% points. Its count includes its share of the bonds, so a formally empty shell has one too.", "Energies are from the valence-band top, and states are counted down to −12 eV. A shell may have gaps between its marks, so its centre is a mean and needn't be a level. Weight in a distant band can pull a mark far out, and the centre too.", "The shares of the highest filled and the lowest empty state are means over any states that are degenerate with them. Those within 0.3 eV can differ, since a flatter band nearby can outweigh that state.", "The rest of the states lies in shells that aren't named, such as most elements' outer s, or in no orbital, as between the atoms.", "The remaining notes are on the crystal's structure and ground state.", "In a crystal of molecules, the gap in r²SCAN+rVV10 was typically 35 to 45% narrower than by G₀W₀ in our tests."], "caution": "Some of these results are doubtful; see the notes after them.", "values": {"filled_shells": {"C 2p": {"electrons_per_atom": 2.6, "centre_eV": -4.57, "lower_mark_eV": -9.2, "upper_mark_eV": -0.8}, "H 1s": {"electrons_per_atom": 0.7, "centre_eV": -5.03, "lower_mark_eV": -10.2, "upper_mark_eV": -2.5}, "O 2p": {"electrons_per_atom": 4.6, "centre_eV": -3.31, "lower_mark_eV": -7.2, "upper_mark_eV": -0.5}, "N 2p": {"electrons_per_atom": 3.6, "centre_eV": -5.4, "lower_mark_eV": -11.0, "upper_mark_eV": -0.4}}, "shares_within_0.3_eV_of_the_valence_band_top_percent": {"O 2p": 48, "C 2p": 34, "N 2p": 14, "H 1s": 1, "the rest": 3}, "shares_within_0.3_eV_of_the_conduction_band_bottom_percent": {"C 2p": 71, "O 2p": 27, "the rest": 2}, "shares_of_the_highest_filled_state_percent": {"O 2p": 45, "C 2p": 35, "N 2p": 16, "H 1s": 1, "the rest": 3}, "shares_of_the_lowest_empty_state_percent": {"C 2p": 70, "O 2p": 27, "the rest": 2}}, "structure": {"cell": {"a": 5.202, "b": 10.578, "c": 8.707, "beta": 102.62}, "sites": [["C", "2a", 0.0318, 0, 0.2972], ["C", "2a", 0.0182, 0.904, 0.7813], ["C", "2a", -0.0051, 0.5953, 0.5776], ["C", "2a", 0.0488, 0.3106, 0.1233], ["C", "2a", 0.1285, 0.7879, 0.0196], ["C", "2a", 0.1139, 0.4455, 0.3788], ["C", "2a", 0.2496, 0.9739, 0.8271], ["C", "2a", 0.2692, 0.0613, 0.6976], ["C", "2a", 0.2554, 0.6669, 0.6148], ["C", "2a", 0.3592, 0.858, 0.0652], ["C", "2a", 0.4222, 0.954, 0.9696], ["H", "2a", -0.0043, 0.5473, 0.8163], ["H", "2a", 0.0874, 0.7145, 0.0979], ["H", "2a", 0.1612, 0.1664, 0.4341], ["H", "2a", 0.1123, 0.4243, 0.7105], ["H", "2a", 0.2292, 0.9603, 0.3248], ["H", "2a", 0.229, 0.2564, 0.1591], ["H", "2a", 0.4288, 0.8028, 0.5341], ["H", "2a", 0.4894, 0.8376, 0.1775], ["H", "2a", 0.4014, 0.5104, -0.006], ["O", "2a", 0.2559, 0.7596, 0.5125], ["O", "2a", 0.3195, 0.4087, 0.4634], ["O", "2a", 0.439, 0.1372, 0.6884], ["O", "2a", 0.434, 0.6439, 0.7259], ["N", "2a", 0.0447, 0.0383, 0.5781]], "relaxed_in": "r²SCAN+rVV10", "starting_structure": "a measured one from the Crystallography Open Database"}, "ground_state": {"method": "r²SCAN+rVV10", "program": "our DFT code", "energy_above_hull_meV_per_atom": 194, "magnetic_order": "none"}, "notes_on_the_results": {"notes": ["What a shell has below the lowest energy that is counted, as in the 2s bands of N, O and F, is left out, so its count can be short. That limit may run through a band here, so the marks and centres of H 1s and N 2p may depend on it.", "The remaining notes are on the crystal's structure and ground state.", "Its volume ends 9% smaller than in the measured structure from which it began. The calculation leaves out thermal and zero-point expansion."]}, "run_times": {"this_property": ["Our DFT code, r²SCAN+rVV10 single point with density of states (50 atoms, 45 k-points, 462-point k-mesh for the density of states): 2.9 min on 16 vCPUs (AMD EPYC)."]}}